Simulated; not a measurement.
{"formula": "C20H12Cl4N2O2", "space_group": "P-1", "property": "Bader charges", "method": {"name": "r²SCAN+rVV10, with Bader's analysis of the density", "program": "our DFT code", "known_error": "In our tests on over 100 crystals, our DFT code's and VASP's mean charges of an element differed by 0.01 e in the median, and by about 0.3 e at most, in perchlorates, where our DFT code's match a calculation with all the electrons."}, "notes": ["Sites are numbered by element in the order of the structure's list, and are given only where an element's atoms differ by 0.05 e or more.", "A Bader charge is not an oxidation state: in a salt it's usually smaller, and in an alloy it also counts how the atoms share the space.", "Our own script averages the atoms' charges, and gives any maximum of the density on a bond between two like atoms of a non-metal or metalloid to those atoms.", "The remaining notes are on the crystal's structure and ground state.", "In a crystal of molecules, the gap in r²SCAN+rVV10 was typically 35 to 45% narrower than by G₀W₀ in our tests."], "values": {"mean_charges_e": {"C": 0.19, "H": 0.17, "O": -1.21, "N": -1.31, "Cl": -0.21}, "charges_of_unlike_sites_e": {"C1": 0.04, "C2": 0.05, "C3": 0.1, "C4": 0.12, "C5": 0.08, "C6": 0.71, "C7": 0.94, "C8": -0.04, "C9": -0.06, "C10": -0.05, "H1": 0.1, "H2": 0.12, "H3": 0.05, "H4": 0.06, "H5": 0.65, "H6": 0.07}, "mean_basin_volumes_Å3": {"C": 10.1, "H": 5.4, "O": 16.7, "N": 19.8, "Cl": 28.7}}, "structure": {"cell": {"a": 7.189, "b": 8.231, "c": 8.686, "alpha": 73.85, "beta": 67.6, "gamma": 79.12}, "sites": [["C", "2i", 0.0009, 0.0111, 0.2324], ["C", "2i", 0.0699, 0.3076, 0.1406], ["C", "2i", 0.0799, 0.6622, 0.7112], ["C", "2i", 0.1105, 0.143, 0.1122], ["C", "2i", 0.1481, 0.9556, 0.6199], ["C", "2i", 0.193, 0.7921, 0.587], ["C", "2i", 0.2655, 0.1092, 0.9617], ["C", "2i", 0.4015, 0.6289, 0.0851], ["C", "2i", 0.4237, 0.651, 0.9145], ["C", "2i", 0.4776, 0.4782, 0.1712], ["H", "2i", 0.0313, 0.8837, 0.2113], ["H", "2i", 0.1567, 0.4092, 0.0488], ["H", "2i", 0.3272, 0.7295, 0.1519], ["H", "2i", 0.3652, 0.7696, 0.8486], ["H", "2i", 0.411, 0.8474, 0.3671], ["H", "2i", 0.4599, 0.4632, 0.3041], ["O", "2i", 0.3319, 0.7531, 0.4469], ["N", "2i", 0.3909, 0.0814, 0.8383], ["Cl", "2i", 0.1326, 0.4618, 0.6712], ["Cl", "2i", 0.2794, 0.1186, 0.4682]], "relaxed_in": "r²SCAN+rVV10", "starting_structure": "a measured one from the Crystallography Open Database"}, "ground_state": {"method": "r²SCAN+rVV10", "program": "our DFT code", "energy_above_hull_meV_per_atom": 329, "magnetic_order": "none"}, "notes_on_the_results": {"notes": ["The remaining notes are on the crystal's structure and ground state.", "Its volume ends 6% smaller than in the measured structure from which it began. The calculation leaves out thermal and zero-point expansion."]}, "run_times": {"this_property": ["Our DFT code, r²SCAN+rVV10 single point with Bader charges (40 atoms, 96 k-points): 42 s on 16 vCPUs (Intel Xeon)."]}}